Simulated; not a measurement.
{"formula": "C18H15CrNO3", "space_group": "P-1", "property": "point defect", "of": {"defect": "Cr vacancy"}, "method": {"name": "HSE06 supercell at one k-point, with the atoms held where r²SCAN+rVV10 left them after a search in PBEsol, and corrected for its size", "program": "VASP 6.6.1, with our DFT code for the band gap and the permittivities, and pydefect 0.10.1 for the correction"}, "notes": ["Charges from +2 to −2 were calculated, in a supercell of 152 atoms whose images lie 10.8 Å apart. There, at one mean-value k-point, away from Γ, VASP relaxed eleven defect structures with PBEsol, and then, with r²SCAN+rVV10, the best at each charge that the defect held. A relaxation stops, often at its first step in the second functional, once it is predicted to gain under 4 meV more in the first or 8 meV in the second, and that gain is counted. One that runs out of steps may have up to 50 meV left. The size correction (after Kumagai and Oba) uses a static permittivity of 3.2 to 3.6 by axis.", "Only the nearest neighbours are listed, so longer bonds may be left out.", "In such a compound of Cr, HSE06's gap may be too wide as well as too narrow, and the levels' depths err with it.", "The remaining notes are on the crystal's structure and ground state.", "In a crystal of molecules, the gap in r²SCAN+rVV10 was typically 35 to 45% narrower than by G₀W₀ in our tests."], "caution": "Some of these results are doubtful; see the notes after them.", "structure": {"cell": {"a": 7.853, "b": 10.054, "c": 10.762, "alpha": 92.39, "beta": 110.73, "gamma": 107.06}, "sites": [["N", "2i", 0.0404, 0.3791, 0.2054], ["H", "2i", 0.0699, 0.9368, 0.4097], ["H", "2i", 0.0721, 0.1541, 1.0163], ["H", "2i", 0.1019, 0.6754, 0.0205], ["H", "2i", 0.0969, 0.0255, 0.8231], ["H", "2i", 0.117, 0.8557, 0.6132], ["H", "2i", 0.1569, 0.3247, 0.576], ["H", "2i", 0.1826, 0.8096, 0.8476], ["H", "2i", 0.2481, 0.7647, 0.449], ["H", "2i", 0.2201, 0.5085, 0.0619], ["H", "2i", 0.2597, 0.559, 0.7944], ["H", "2i", 0.2844, 0.3914, 0.8501], ["H", "2i", 0.35, 0.5381, 0.519], ["H", "2i", 0.4333, 0.6547, 0.3543], ["H", "2i", 0.4261, 0.6616, 0.1187], ["H", "2i", 0.4201, 0.3746, 0.2122], ["Cr", "2i", 0.292, 0.9383, 0.2351], ["C", "2i", 0.0058, 0.1729, 0.9147], ["C", "2i", 0.0201, 0.1004, 0.8066], ["C", "2i", 0.0285, 0.7603, 0.6321], ["C", "2i", 0.0636, 0.7353, 0.7633], ["C", "2i", 0.0733, 0.8768, 0.3253], ["C", "2i", 0.0955, 0.7295, 0.1069], ["C", "2i", 0.1221, 0.3393, 0.4718], ["C", "2i", 0.1744, 0.7801, 0.3476], ["C", "2i", 0.1859, 0.4744, 0.3056], ["C", "2i", 0.1878, 0.7059, 0.238], ["C", "2i", 0.2308, 0.4587, 0.4404], ["C", "2i", 0.3004, 0.6036, 0.2661], ["C", "2i", 0.359, 0.0306, 0.1084], ["C", "2i", 0.3459, 0.4902, 0.82], ["C", "2i", 0.3534, 0.5651, 0.1482], ["C", "2i", 0.3786, 0.1107, 0.3365], ["C", "2i", 0.468, 0.075, 0.6944], ["C", "2i", 0.4789, 0.4748, 0.1829], ["O", "2i", 0.3164, 0.0875, 0.6493], ["O", "2i", 0.4058, 0.0954, 0.0324], ["O", "2i", 0.434, 0.2221, 0.4]], "relaxed_in": "r²SCAN+rVV10", "starting_structure": "a measured one from the Crystallography Open Database"}, "values": {"host_band_gap_eV": 3.98, "stable_charges": [0, -1, -2], "transition_levels": [{"charges": "0/-1", "above_valence_band_eV": 1.41, "below_conduction_band_eV": 2.57}, {"charges": "-1/-2", "above_valence_band_eV": 3.73, "below_conduction_band_eV": 0.25}]}, "ground_state": {"method": "r²SCAN+rVV10", "program": "our DFT code", "energy_above_hull_meV_per_atom": 273, "magnetic_order": "none"}, "notes_on_the_results": {"notes": ["VASP then ran HSE06 on three of the defect's structures and on the perfect cell, with the atoms held. Those are the states that were stable in r²SCAN or might become so, and the hybrid hasn't tested any other charge. The valence-band top is the perfect cell's highest level, moved by r²SCAN's step from its k-point to the true top, and the gap of 4.0 eV is HSE06's by our DFT code.", "As the Fermi level rises through the gap, the defect's charge goes from 0 to −1, then −2. (0/−1) lies 1.41 eV above the valence-band top and 2.57 eV below the conduction-band bottom. (−1/−2) lies 3.73 eV above the valence-band top and 0.25 eV below the conduction-band bottom. No positive state was found to be stable in the gap.", "Counting from the valence-band top, the study from r²SCAN+rVV10's energies, in the same gap, has (0/−1) at 1.62 eV; (−1/−2) at 3.65 eV.", "At a charge of 0, one C atom nearby moves 1.5 Å, and then has 1 O at 1.28 Å and 2 C at 1.41 Å. At a charge of −1, with one unpaired electron and 87% of the atoms' spin on three O, one C atom nearby moves 1.2 Å, and then has 1 O at 1.25 Å and 2 C at 1.46 Å, while one other C atom moves 0.9 Å, and 3 atoms have between them formed 3 C–C bonds of 1.45 to 1.48 Å. At a charge of −2, one C atom nearby moves 1.3 Å, and then has 1 O at 1.29 Å and 2 C at 1.43 Å, while one other C atom moves 1.1 Å, and 3 atoms have between them formed 3 C–C bonds of 1.43 Å.", "At a charge of 0, HSE06 leaves a force of 1.0 eV/Å, net of any in the perfect cell, on an atom, so that state might gain up to some tenths of an eV by relaxing.", "That near the conduction-band bottom, and at so high a charge, (−1/−2) may not lie in the gap at all, given the error of the correction for the cell's size.", "The remaining notes are on the crystal's structure and ground state.", "Its volume ends 5% smaller than in the measured structure from which it began. The calculation leaves out thermal and zero-point expansion."], "on_the_method": {"known_error": "This sort of defect wasn't checked systematically, but donors' levels deeper than 0.1 eV were 0.3 eV from measured ones on average, and anion vacancies' 0.5 eV."}}, "run_times": {"this_property": ["Our DFT code, r²SCAN single point, 2 runs (76 atoms): 13 s (18 k-points) and 30 s (60 k-points) on 16 vCPUs (Intel Xeon).", "Our DFT code, r²SCAN single point with band energies, 3 runs (76 atoms): from 33 s (18 k-points, bands at 30 k-points) to 82 s (18 k-points, bands at 96 k-points) on 16 vCPUs (Intel Xeon), summing to 2.5 min.", "Our DFT code, HSE06 single point with band energies (76 atoms, 12 k-points, bands at 2 k-points): 4.7 min on 32 vCPUs (Intel Xeon).", "Our DFT code, r²SCAN DFPT Γ-point phonons, permittivity and Born charges with their ground state (76 atoms, 18 k-points, further k-points of its own for the field's response): 5.8 min on 16 vCPUs (Intel Xeon).", "pydefect, finite-size charge corrections, 18 runs: 2 to 5 s each on 4 vCPUs, summing to 48 s.", "Its runs, timed or not, include those on the perfect crystal, and the semilocal search for the defect's structures."]}}